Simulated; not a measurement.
{"formula": "Cu2CdGeTe2Se2", "space_group": "C2", "property": "lattice thermal conductivity", "of": {"temperature_K": 300}, "method": {"name": "the phonons' Boltzmann equation with three-phonon, four-phonon and isotope scattering, and wave-like tunnelling between branches, on forces from r²SCAN+rVV10", "program": "The DFT code, phono3py 4.13 and FourPhonon 1.3, with our own scripts for the force constants", "known_error": "In our test of r²SCAN near 300 K on 44 crystals that are bonded in three dimensions, it lay typically 13% above single crystals' measured values and 50% above polycrystals', and one in ten was off by a factor of 2."}, "notes": ["Te and Se are ordered here on sites with like surroundings, over which a real sample may mix them at random. The conductivity is the ordered model's. Scattering by disorder is left out, so the disordered alloy's may be several times lower, above all where it mixes unlike masses.", "The conductivity is a mean over directions, for the perfect lattice as it is at 0 K, whether or not that survives to this temperature.", "The force constants were fitted to the forces in 178 randomly displaced supercells, without the long-range forces of Born charges, for which the crystal's gap in r²SCAN+rVV10 is too narrow.", "The strongest bonds set the cubic forces' share, which says little of a loosely held atom.", "The carriers' medians are weighted by the heat that each mode carries, and that of the free path needn't be the product of the other two. These medians follow whichever modes still carry the heat, so more scattering can raise them.", "Branches are counted from the lowest at each wavevector.", "The phonons' mesh has 1,210 wavevectors, and a listed mode's share of the heat is that of all its equivalent wavevectors together. The modes nearest Γ also stand for the longer waves that the mesh misses, so their shares, and those of the lowest frequencies, depend on the mesh. The four-phonon rates are sampled at random, so the lifetime and share of a mode that is scattered mostly that way can be far off.", "Tunnelling between branches is in the conductivity, and is left out of the shares of the heat and of the medians.", "The grains' walls are taken to scatter every phonon. The values by axis within one grain have the bulk crystal's tunnelling.", "Wavevectors q are in the reciprocal axes of the conventional cell.", "The values leave out spin–orbit coupling.", "The remaining notes are on the crystal's structure and ground state.", "The ground state's two gaps alone don't show whether spin–orbit coupling has inverted the bands.", "r²SCAN+rVV10 puts Cu's and Ag's filled d levels too high, so such a compound's gap is typically 0.6 to 1.1 eV too narrow, and can close."], "values": {"conductivity_W_per_m_K": 3.7, "conductivity_by_axis_W_per_m_K": {"a": 3.6, "b": 3.8, "c": 4.0}, "principal_conductivities_W_per_m_K": [3.4, 3.8, 4.0], "isotopically_pure_conductivity_W_per_m_K": 3.8, "conductivity_in_100_nm_grains_W_per_m_K": 1.9, "conductivity_by_axis_within_one_100_nm_grain_W_per_m_K": {"a": 1.7, "b": 2.0, "c": 2.1}, "frequency_below_which_heat_is_carried_in_100_nm_grains_cm-1": {"50%": 38, "90%": 96}, "percent_of_heat_by_the_lowest_three_branches_in_100_nm_grains": 65, "lattice_thermal_diffusivity_mm2_per_s": 2.4, "isochoric_heat_capacity_MJ_per_m3_K": 1.57, "heat_carriers": {"median_free_path_nm": 110, "median_speed_km_per_s": 2.0, "median_lifetime_ps": 47, "percent_of_heat_capacity_that_carries_half_the_heat": 0.44}, "frequency_below_which_heat_is_carried_cm-1": {"50%": 27, "90%": 73}, "percent_of_heat_by_frequency_cm-1": {"0 to 10": 4, "10 to 20": 26, "20 to 30": 26, "30 to 40": 19, "40 to 50": 7, "50 to 60": 4, "60 to 70": 3, "70 to 80": 2, "80 to 90": 2, "90 to 100": 2, "over 100": 4}, "percent_of_heat_by_branch": {"1": 31, "2": 28, "3": 22, "4": 2, "5": 3, "6": 2, "7 to 24": 12}, "modes_that_carry_the_most_heat": [{"branch": 3, "at": "q = (1/5, 0, 0)", "equivalent_wavevectors": 2, "frequency_cm-1": 21, "speed_km_per_s": 3.5, "lifetime_ps": 150, "percent_of_heat": 3.2}, {"branch": 3, "at": "q = (1/5, 0, −1/11)", "equivalent_wavevectors": 2, "frequency_cm-1": 24, "speed_km_per_s": 3.8, "lifetime_ps": 120, "percent_of_heat": 3.1}, {"branch": 3, "at": "q = (0, 1/11, 0)", "equivalent_wavevectors": 2, "frequency_cm-1": 19, "speed_km_per_s": 3.7, "lifetime_ps": 140, "percent_of_heat": 3.0}, {"branch": 3, "at": "q = (0, 0, 1/11)", "equivalent_wavevectors": 2, "frequency_cm-1": 22, "speed_km_per_s": 3.8, "lifetime_ps": 100, "percent_of_heat": 2.6}, {"branch": 1, "at": "q = (0, 1/11, 0)", "equivalent_wavevectors": 2, "frequency_cm-1": 11, "speed_km_per_s": 2.2, "lifetime_ps": 290, "percent_of_heat": 2.3}, {"branch": 3, "at": "q = (0, 1/11, 1/11)", "equivalent_wavevectors": 4, "frequency_cm-1": 31, "speed_km_per_s": 3.9, "lifetime_ps": 47, "percent_of_heat": 2.0}, {"branch": 1, "at": "q = (0, 0, 1/11)", "equivalent_wavevectors": 2, "frequency_cm-1": 10, "speed_km_per_s": 2.1, "lifetime_ps": 240, "percent_of_heat": 1.9}, {"branch": 1, "at": "q = (1/5, 0, −1/11)", "equivalent_wavevectors": 2, "frequency_cm-1": 10, "speed_km_per_s": 1.9, "lifetime_ps": 280, "percent_of_heat": 1.8}], "heat_capacity_weighted_anharmonic_linewidth_percent_of_frequency": 2.4, "cubic_forces_at_classical_thermal_displacements_percent_of_harmonic": 22, "four_phonon_percent_of_heat_carrying_phonons_scattering": 16, "tunnelling_percent_of_conductivity": 2}, "structure": {"cell": {"a": 12.835, "b": 5.953, "c": 5.943, "beta": 116.65}, "sites": [["Cu", "4c", 0.2498, 0, 0.2764], ["Cd", "2a", 0, 0.4912, 0], ["Ge", "2b", 0, 0.0285, 0.5], ["Te", "4c", 0.1401, 0.7749, 0.8708], ["Se", "4c", 0.1336, 0.2421, 0.3976]], "relaxed_in": "r²SCAN+rVV10", "starting_structure": "a calculated one from the Open Quantum Materials Database"}, "ground_state": {"method": "r²SCAN+rVV10", "program": "dft", "energy_above_hull_meV_per_atom": 21, "magnetic_order": "none"}, "notes_on_the_results": {"notes": ["The direction of the lowest principal value lies 13° from the normal to b and c.", "The conductivity would be 20% higher without four-phonon scattering, and 1% lower in the relaxation-time approximation.", "Our own correction for the longest sound waves, which phono3py's mesh samples poorly, gives 16% of the conductivity.", "Tunnelling isn't calculated again for the mean values without four-phonon scattering, with one isotope of each element and in grains, but is held at 0.09 W/(m K).", "By the fitted force constants, the lowest optical mode at Γ is 44 cm⁻¹, with 31% of its kinetic energy on Cd, 29% on Te, 24% on Cu and 15% on Se; and the lowest mode of the waves that double the cell, at q = (1/2, 1/2, 1/2), is 37 cm⁻¹, with 34% of its kinetic energy on Te, 23% on Cd, 19% on Cu and 17% on Se. Under 40 cm⁻¹ the fit can be off by tens of cm⁻¹, and can hide a weak instability.", "A separate calculation of its harmonic spectrum, by frozen waves, found no imaginary mode at its own wavevectors."]}, "run_times": {"this_property": ["Drawing of randomly displaced supercells: 2 s on 4 vCPUs (AMD EPYC).", "r²SCAN+rVV10 single point, 182 runs: from 19 s (32 atoms, 20 k-points) to 98 s (40 atoms, 4×4×4 k-mesh) on 16 vCPUs, summing to 1.9 h.", "phono3py and FourPhonon, phonon Boltzmann transport with three-phonon scattering and randomly sampled four-phonon processes, after a fit of force constants to given forces (8 atoms, 1,210 three-phonon q-points): 6.0 min on 16 vCPUs (AMD EPYC).", "Together these used 32 vCPU-hours."]}}